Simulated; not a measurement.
{"property": "core-level binding energies and their shifts (XPS)", "surface": "hydroxylated β-Ga₂O₃(010), with 5.8 terminal OH and 5.8 bridging OH per nm²", "species": "What this step leaves on the surface.", "step": "Surface group's replacement, on hydroxylated β-Ga₂O₃(010), with 5.8 terminal OH and 5.8 bridging OH per nm²: N₂H₄ replaces a surface OH with NHNH₂, releasing H₂O", "equation": "OH* + N₂H₄ → NHNH₂* + H₂O", "notation": "A star marks what is bound to the surface.", "molecules": ["N₂H₄, hydrazine", "H₂O, water"], "structure_from": "r²SCAN+rVV10 in our DFT code relaxed it, after a search with a learned potential. In that functional the step's energy is +0.12 eV, where a negative one is downhill. That doesn't show that the step occurs, and the product may have lower forms.", "series": ["Core levels after a step on several surfaces: N₂H₄ replaces a surface OH with NHNH₂, releasing H₂O, changing the surface", "Core levels after a step on hydroxylated β-Ga₂O₃(010), with 5.8 terminal OH and 5.8 bridging OH per nm²: HY replaces a surface OH with Y, releasing H₂O, changing the molecule HY"], "slab": "The slab was cut from the bulk crystal, with 6 planes, of which the lowest 2 are held. Water was split on it, at places that were sought with the learned potential PET-MAD and ranked in r²SCAN+rVV10. Its back has the same ending, which is held too. Here its cell has 87 O, 48 Ga, 34 H and 2 N in all, on 1.37 nm², which makes 0.73 of the added species per nm². The clean face is metastable, as a rearranged form of a slab of 168 atoms lies about 0.9 eV lower in r²SCAN+rVV10.", "definition": "A binding energy is the energy that takes one electron out of that atom's core shell, with the other electrons relaxed and the nuclei held, as in the main line of an X-ray photoelectron spectrum (XPS). It counts from the clean face's vacuum level, with the substrate's own lines held where they are on the clean face, as spectra are aligned in practice. A measured spectrum counts from the sample's Fermi level, and so lies several eV lower, so it's the distances between the lines here, the substrate's included, that compare with one. A shift is this line less the other, so that a positive one is a higher binding energy. Its initial-state part is the change in the depth of the shell's Kohn–Sham level without a hole, and its final-state part is the rest, which is negative where the hole is better screened. Satellites, multiplets and vibrations are left out.", "method": "Plane-wave PAW DFT in VASP 6.6.1, in r²SCAN, HSE06 and PBEsol, all on that one structure, with a cutoff of 450 eV, real-space projectors, Gaussian smearing of 0.05 eV, the Γ point, and the Coulomb kernel cut off across the vacuum. The PAW files are O, Ga_d, H and N_GW. Each energy is the difference of two self-consistent total energies, with and without the hole (ΔSCF). The hole is spherical and has no spin, and the rest of the core is frozen. The runs have no spin. The electron leaves the slab. Our own classical correction turns the thin slab, with a hole in every cell, into a thick solid with one hole. It treats the hole as a charge in a layered dielectric (after Komsa and Pasquarello, Phys. Rev. Lett. 110, 095505, 2013), whose permittivity is the slab's own answer to a field in r²SCAN. With a hole the bands' fillings are held, with few or no empty bands, so VASP's warnings of too few bands and of their order are expected. The energy is minimised until a step gains under 3 meV, or for at most 16 steps (twice, if those still gain over 30), in PBEsol from the ground state's orbitals, and then in each other functional from the last one's. That aims at the state which grows out of the ground state, though where the hole pulls an empty level down, electrons can drift into it. Charges are Bader's, from critic2, and count the hole's own. They're only a rough guide to a shift, since a hole makes its atom's basin swell, and the border between two atoms of one element moves easily. So a species' gain of Bader electrons overstates what the hole draws from the slab, most of all where its atom is bonded to the surface. A bond here is a distance within about 0.4 Å of the sum of two covalent radii.", "scale": "The calculation gives only differences, so each functional is made to match one measured line of each element, which no shift depends on: N 1s at 405.52 eV in NH3 gas (as given by Jana and Herbert, 2023); Ga 2p3/2 at 1116.4 eV from the Fermi level in gallium (as given by the X-Ray Data Booklet), with HSE06 made to match r²SCAN on GaMe3 gas instead; O 1s at 539.9 eV in H2O gas (as given by Ozaki et al., 2016). ", "known_errors": "Our lab check was on OH, water and small molecules on oxides, half of them on TiO₂. r²SCAN missed 14 measured shifts between two lines of one element in one sample by 0.30 eV on average, or 11% of their mean size (HSE06 by 0.31 eV and PBEsol by 0.29 eV), and by 1.1 at most, and had the right sign in 14 of the 14 of 0.2 eV or more. It missed 4 distances between lines of unlike elements by 0.34 eV on average, or 0.16% (HSE06 by 0.26 eV and PBEsol by 0.53 eV), and by 0.5 at most. That met our own marks. It had no case like this one, with such a species on this sort of substrate, so these values' errors may be larger. The scale of Ga is set in a metallic crystal, and carries over to other materials less well. On such scales r²SCAN's binding energies of gases were off from measurements by -0.1 to +0.1 eV for Sn, -1.2 to -0.3 eV for Ti, -1.1 to -0.3 eV for Cr, +0.3 to +0.4 eV for Fe and +0.2 to +0.9 eV for Co (at most 0.3%), and no other element was tested. A distance between such a line and another element's has that error too, and shifts between like compounds should be surer. On the molecules by which we chose the PAW files, r²SCAN's shifts differed on average from those of all-electron PySCF, whose whole core relaxes, by 0.04 eV for N (1%; 8 molecules; 0.02 eV in the final-state part alone), 0.04 eV for Ga (2%; 4 molecules; 0.29 eV in the final-state part alone) and 0.03 eV for O (2%; 8 molecules; 0.05 eV in the final-state part alone). In tests on a few insulators and semiconductors, a line moved by 0.03 eV on average and 0.16 at most with the holes twice as far apart, at the same coverage (21 holes, in PBEsol); by 0.03 eV on average and 0.10 at most with a thicker slab (9 holes, in PBEsol); by 0.01 eV on average and 0.08 at most with a finer k-mesh (15 holes, in PBEsol); by 0.03 eV on average and 0.13 at most with a cutoff of 600 eV and exact projectors (9 holes, in r²SCAN). Between our thin slabs of one compound, the distance of the substrate's own lines from each other varies by up to about 0.4 eV (0.7 in SrTiO₃). No shift of a surface species from a free molecule was checked against measurements, and such a one also has the error of the face's vacuum level. The lines are for this coverage, and include the field of the species in the other cells. In three PBEsol tests outside metals, a quarter of the coverage moved a line by 0.14 to 0.37 eV, or 14 to 27% of the species' change to the vacuum level. A line also depends on its structure: bonds 0.02 Å shorter moved one molecule's Hf 4f by 0.22 eV.", "substrate": {"about": "Its own lines are of a hole on one atom near the clean slab's middle, which is only 6 Å under its outermost atoms, moved by their initial-state shifts to the mean of that element's atoms there.", "binding_energy_eV": {"Ga 2p3/2": {"r²SCAN": 1122.49, "HSE06": 1122.66, "PBEsol": 1122.23}, "O 1s": {"r²SCAN": 535.74, "HSE06": 535.76, "PBEsol": 535.77}}, "standard_deviation_of_those_atoms'_levels_in_r²SCAN_eV": {"Ga": 0.1, "O": 0.19}, "electronic_permittivity_in_the_slab's_middle_in_r²SCAN": 3.8, "change_of_the_vacuum_level_from_the_clean_face's_in_r²SCAN_eV": -0.28}, "lines": [{"line": "N 1s", "atom": "N1", "which_is": "N in H3N2, bonded to H and N, and to Ga of the surface", "atoms_like_it_with_itself": 1, "bond_lengths_ang": {"H": [1.02], "N": [1.46], "surface Ga": [1.87]}, "hydrogen_bonds": ["accepted from O, 1.87 Å from the H"], "height_over_the_clean_face's_outermost_heavy_atom_ang": 0.1, "binding_energy_eV": {"r²SCAN": 403.65, "HSE06": 403.72, "PBEsol": 403.76}, "shifts": [{"from": "free N2H4's N bonded to 2 H and N", "eV": {"r²SCAN": -2.31, "HSE06": -2.27, "PBEsol": -2.24}, "initial-state_part_in_r²SCAN_eV": 0.09, "final-state_part_in_r²SCAN_eV": -2.4}], "in_r²SCAN": {"bader_charge_without_and_with_the_hole_e": [-0.92, -0.92], "species'_gain_of_bader_electrons_with_the_hole": 0.35, "correction_for_the_hole's_images_already_included_eV": 2.54}}, {"line": "N 1s", "atom": "N2", "which_is": "N in H3N2, bonded to 2 H and N", "atoms_like_it_with_itself": 1, "bond_lengths_ang": {"H": [1.01, 1.02], "N": [1.46]}, "hydrogen_bonds": ["accepted from O, 2.33 Å from the H", "donated to O, 2.21 Å from the H"], "height_over_the_clean_face's_outermost_heavy_atom_ang": 0.9, "binding_energy_eV": {"r²SCAN": 404.7, "HSE06": 404.77, "PBEsol": 404.72}, "shifts": [{"from": "free N2H4's N bonded to 2 H and N", "eV": {"r²SCAN": -1.25, "HSE06": -1.23, "PBEsol": -1.28}, "initial-state_part_in_r²SCAN_eV": 0.47, "final-state_part_in_r²SCAN_eV": -1.72}], "in_r²SCAN": {"bader_charge_without_and_with_the_hole_e": [-0.84, -0.95], "species'_gain_of_bader_electrons_with_the_hole": 0.22, "correction_for_the_hole's_images_already_included_eV": 2.65}}, {"line": "Ga 2p3/2", "atom": "Ga3", "which_is": "surface Ga bonded to 3 O, and to N of the species", "atoms_like_it_with_itself": 1, "bond_lengths_ang": {"O": [1.84, 1.85, 1.9], "species N": [1.87]}, "height_over_the_clean_face's_outermost_heavy_atom_ang": -1.6, "binding_energy_eV": {"r²SCAN": 1122.38, "HSE06": 1122.5, "PBEsol": 1122.17}, "shifts": [{"from": "the substrate's own line", "eV": {"r²SCAN": -0.11, "HSE06": -0.16, "PBEsol": -0.05}, "initial-state_part_in_r²SCAN_eV": -0.03, "final-state_part_in_r²SCAN_eV": -0.08}], "in_r²SCAN": {"bader_charge_without_and_with_the_hole_e": [1.82, 2.21], "correction_for_the_hole's_images_already_included_eV": 2.36}}], "agreement_of_the_functionals": {"shifts_whose_sign_they_agree_on": 2, "shifts_whose_sign_they_disagree_on": 0, "other_shifts_within_0.1_eV_of_zero_in_one_or_more": 1, "their_mean_span": "0.08 eV, or 6% of the shifts' mean size"}, "clean_face's_top_atoms'_binding_energies_in_r²SCAN_eV": ["Ga bonded to 4 O, 1.6 Å deep: 1122.52", "Ga bonded to 5 O, 1.9 Å deep: 1122.60", "Ga bonded to 6 O, 3.2 Å deep: 1122.49", "Ga bonded to 4 O, 3.4 Å deep: 1122.70"], "structure": {"about": "In Å, with z along the outward normal. The atoms with lines are numbered, and the rest of the species and the slab's nearest atoms follow.", "cell_ang": [[11.595, 0.0, 0.0], [-2.913, 11.854, 0.0], [0.0, 0.0, 24.0]], "atoms": ["N1 0.00 0.00 0.00", "N2 -0.61 -1.02 0.84", "Ga3 -0.14 -0.71 -1.73", "H -0.47 0.89 0.13", "H -1.60 -0.78 0.96", "H -0.17 -0.98 1.75", "O 1.29 -1.83 -1.98", "O -0.17 0.30 -3.28", "H 1.86 0.12 0.06", "O -1.78 -1.67 -1.86", "O -3.11 0.32 -0.21", "H -2.32 -1.38 -1.10", "H -0.37 -3.16 -0.04", "O -1.62 2.26 -1.87", "H -4.02 0.19 0.12", "O 2.78 0.31 -0.27", "H -1.73 3.08 -1.33", "O 1.13 2.46 -1.89", "Ga -0.21 -0.73 -4.83", "Ga 0.95 -3.67 -2.00", "O -0.09 -3.97 -0.50", "Ga -0.25 2.21 -3.28", "O 2.62 0.35 -3.30", "Ga -3.24 1.32 -1.71", "Ga 2.70 -1.58 -3.32", "Ga 2.58 1.34 -1.73", "Ga -3.10 -1.58 -3.32", "O -0.15 -3.70 -3.53", "O -3.18 0.35 -3.29"]}, "run_times": ["the ground state of a slab in VASP, in PBEsol and then r²SCAN and then HSE06, with its answer to a field (171 atoms): 4,301 s on 16 vCPUs (Intel Xeon).", "a core hole of a slab in VASP, in PBEsol and then r²SCAN and then HSE06, 3 runs (171 atoms): 2,825 to 3,821 s each on 16 vCPUs (Intel Xeon)."]}